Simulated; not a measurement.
{"formula": "Cu2MgSiSe2S2", "space_group": "Fmm2", "property": "point defect", "of": {"defect": "Al on Mg's site"}, "method": {"name": "HSE06 supercell at one k-point, with the atoms held where r²SCAN left them after a search in PBEsol, and corrected for its size", "program": "VASP 6.6.1, with our DFT code for the band gap and the permittivities, and pydefect 0.10.1 for the correction"}, "notes": ["Charges from +1 to −1 were calculated, in a supercell of 48 atoms whose images lie 10.2 Å apart. There, at one mean-value k-point, away from Γ, VASP relaxed eleven defect structures with PBEsol, and then, with r²SCAN, the best at each charge that the defect held. A relaxation stops, often at its first step in the second functional, once it is predicted to gain under 4 meV more in the first or 8 meV in the second, and that gain is counted. One that runs out of steps may have up to 50 meV left. The size correction (after Kumagai and Oba) uses a static permittivity of 8.5 to 8.9 by axis.", "Only the nearest neighbours are listed, so longer bonds may be left out.", "The remaining notes are on the crystal's structure and ground state.", "r²SCAN puts Cu's and Ag's filled d levels too high, so such a compound's gap is typically 0.6 to 1.1 eV too narrow, and can close."], "caution": "Some of these results are doubtful; see the notes after them.", "structure": {"cell": {"a": 7.811, "b": 7.832, "c": 10.548}, "sites": [["Cu", "8b", 0.25, 0.25, 0], ["Mg", "4a", 0, 0, 0.2234], ["Si", "4a", 0, 0, 0.7328], ["Se", "8c", 0, 0.2318, 0.864], ["S", "8d", 0.2214, 0, 0.6101]], "relaxed_in": "r²SCAN", "starting_structure": "a calculated one from the Open Quantum Materials Database"}, "values": {"host_band_gap_eV": 2.41, "stable_charges": [1, 0, -1], "further_charges_may_be_stable": true, "transition_levels": [{"charges": "+1/0", "above_valence_band_eV": 2.02, "below_conduction_band_eV": 0.39}, {"charges": "0/-1", "above_valence_band_eV": 2.21, "below_conduction_band_eV": 0.2}]}, "ground_state": {"method": "r²SCAN", "program": "our DFT code", "energy_above_hull_meV_per_atom": 25, "magnetic_order": "none"}, "notes_on_the_results": {"notes": ["VASP then ran HSE06 on four of the defect's structures and on the perfect cell, with the atoms held. Those are the states that were stable in r²SCAN or might become so, and the hybrid hasn't tested any other charge. The valence-band top is the perfect cell's highest level, moved by r²SCAN's step from its k-point to the true top, and the gap of 2.4 eV is HSE06's by our DFT code.", "As the Fermi level rises through the gap, the defect's charge goes from +1 to 0, then −1. (+1/0) lies 2.02 eV above the valence-band top and 0.39 eV below the conduction-band bottom. (0/−1) lies 2.21 eV above the valence-band top and 0.20 eV below the conduction-band bottom.", "Counting from the valence-band top, the study from r²SCAN's energies, in the same gap, has (+1/0) at 1.93 eV. That study's energy at a charge of 0 isn't plain r²SCAN's, whose self-interaction tends to spread a carrier. The trapped electron's energy is taken from its orbital, as calculated in the same structure without that carrier. Not all of that study's levels are settled.", "At a charge of +1, it has 2 S at 2.35 Å and 2 Se at 2.44 Å, where Mg had 2 S at 2.48 Å and 2 Se at 2.57 Å. At a charge of 0, with one unpaired electron and 35% of the atoms' spin on one Al, it has 2 S at 2.38 Å and 2 Se at 2.53 Å, where Mg had 2 S at 2.48 Å and 2 Se at 2.57 Å. At a charge of −1, it has 2 S at 2.54 Å, 2 Se at 2.60 to 3.09 Å and 2 Cu at 2.68 to 2.71 Å, where Mg had 2 S at 2.48 Å and 2 Se at 2.57 Å, and lies 0.9 Å off the site.", "With self-interaction taken out, the study in r²SCAN traps an electron 0.48 eV from the conduction-band bottom, at a charge of 0. Methods can differ by half an eV or more on such a carrier, even on one structure.", "No starting structure put a second electron into the first one's distortion, so a state with two may lie lower than any here, which would deepen its level or add one.", "The charge 0 is stable by only 0.09 eV, which is within this method's error, so it may not be stable at all. HSE06 often makes so wide a gap too narrow, by a few tenths of an eV or, in the widest, by over 2 eV, so levels may lie further from one edge or both than is given, and one just inside the true gap may be missed."], "on_the_method": {"known_error": "Twenty donors' levels were 0.13 eV from measured ones on average, but the eight deeper than 0.1 eV were 0.3 off and the worst 1.2."}}, "run_times": {"this_property": ["Our DFT code, r²SCAN single point (8 atoms, 4×4×4 k-mesh): 8 s on 4 vCPUs (AMD EPYC).", "Our DFT code, HSE06 single point with band energies (8 atoms, 4×4×4 k-mesh, bands at 3 k-points): 46 s on 16 vCPUs (AMD EPYC).", "Our DFT code, r²SCAN single point with band energies (8 atoms, 128 k-points, bands at 4 k-points): 9 s on 4 vCPUs (AMD EPYC).", "Our DFT code, r²SCAN DFPT Γ-point phonons, permittivity and Born charges with their ground state (8 atoms, 96 k-points, further k-points of its own for the field's response): 42 s on 16 vCPUs (AMD EPYC).", "pydefect, finite-size charge corrections, 15 runs: 2 to 3 s each on 4 vCPUs (AMD EPYC), summing to 39 s.", "Its runs, timed or not, include those on the perfect crystal, and the semilocal search for the defect's structures."]}}